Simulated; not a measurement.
{"formula": "CuB2O4", "space_group": "I-42d", "property": "the electronic and static permittivities, Born charges and optical vibrations at Γ", "method": {"name": "the dielectric response, starting from the crystal as relaxed in r²SCAN+rVV10", "program": "our DFT code", "run_in": "r²SCAN+rVV10, with HSE06's ε∞", "as_run": ["Our DFT code calculated the vibrations at Γ and the Born charges in r²SCAN+rVV10, from the forces and the Berry phases with atoms moved, for the relaxed crystal, in its magnetic order and averaged over that order's domains. Perturbation theory here doesn't take that functional with spin, so the electronic permittivity is HSE06's, on the same structure. In our tests HSE06's electronic permittivity was 5% below the measured one in MnO, and 7 to 25% below PBEsol+U's in four oxides."], "by_quantity": ["birefringence: HSE06, on the structure from r²SCAN+rVV10, of the electrons alone, at long wavelengths; in size", "electronic permittivity: HSE06, on the structure from r²SCAN+rVV10", "refractive index: HSE06, on the structure from r²SCAN+rVV10, of the electrons alone, at long wavelengths"], "in_general": "Perturbation theory gives the electronic permittivity and, except in most magnets, the Born charges. Where it can't take the ground state's functional, another stands in. Harmonic vibrations give the ions' part. Against measurements, r²SCAN's electronic permittivity was typically 5% off (HSE06's 2%), at worst 31% high or 66% low, and the top frequency 3%. Across 120 crystals, r²SCAN's static permittivity was typically 4% off below 20, and 21% above. Our DFT code gives the electrons' response and force constants. A repeat uses VASP. Our own scripts take slopes where runs give only forces or Berry phases, impose symmetry and sum rules, find the modes, and apply Gonze and Lee's formulas."}, "notes": ["Our DFT code calculated the vibrations at Γ and the Born charges in r²SCAN+rVV10, from the forces and the Berry phases with atoms moved, for the relaxed crystal, in its magnetic order and averaged over that order's domains. Perturbation theory here doesn't take that functional with spin, so the electronic permittivity is HSE06's, on the same structure. In our tests HSE06's electronic permittivity was 5% below the measured one in MnO, and 7 to 25% below PBEsol+U's in four oxides."], "values": {"electronic_permittivity": "3.15 (in HSE06, on the structure from r²SCAN+rVV10)", "static_permittivity": 5.8, "refractive_index": "1.774 (in HSE06, on the structure from r²SCAN+rVV10)", "birefringence": "0.024 (in HSE06, on the structure from r²SCAN+rVV10)", "lowest_optical_vibration_at_Γ_in_cm⁻¹": "109 (in r²SCAN+rVV10)", "highest_vibration_at_Γ_without_the_longitudinal_shift_in_cm⁻¹": "1201 (in r²SCAN+rVV10)", "highest_vibration_at_Γ_with_the_longitudinal_shift_in_cm⁻¹": 1228}, "structure": {"cell": {"a": 11.461, "c": 5.609}, "sites": [["Cu", "4a", 0, 0, 0], ["Cu", "8d", 0.4181, 0.25, 0.125], ["B", "8d", 0.9992, 0.25, 0.125], ["B", "16e", 0.1477, 0.6849, 0.4474], ["O", "8d", 0.2528, 0.25, 0.125], ["O", "8d", 0.5835, 0.25, 0.125], ["O", "16e", 0.07, 0.6584, 0.244], ["O", "16e", 0.0737, 0.1878, 0.2985]], "relaxed_in": "r²SCAN+rVV10", "starting_structure": "a measured one from the Crystallography Open Database"}, "notes_on_the_results": {"notes": ["Electronic permittivity ε∞, with the ions held: 3.18 in the plane of a and b and 3.09 along c, with a mean of 3.15. Well below the gap and above the vibrations, the mean gives a refractive index of 1.774, and the birefringence is 0.024, with the lower index for a field along c.", "Born charges in e, as means over directions, with their range over an element's sites: Cu +1.90 to +1.92, B +2.46 to +2.49, O −1.76 to −1.65.", "Static permittivity, with the ions free and the cell held: 5.76 in the plane of a and b and 5.92 along c, with a mean of 5.82. Of the 2.67 that the ions add to the mean, 0.31 comes from the vibration at 991 cm⁻¹ (kinetic energy 79% B and 21% O), 0.28 from that at 936 cm⁻¹ (52% O and 47% B) and 0.26 from that at 304 cm⁻¹ (59% O and 34% Cu). The lowest vibration that adds 0.1 or more is at 210 cm⁻¹ (58% O, 29% Cu and 13% B), and adds 0.10. The polar vibrations' mean frequency, weighted by what each adds and taken over inverse squares, is 435 cm⁻¹. That leaves out those under 210 cm⁻¹, which together add only 0.01.", "Optical vibrations at Γ, without the longitudinal shift, run from 109 to 1201 cm⁻¹, and number 123. The lowest one's kinetic energy is 73% Cu and 22% O, and the highest one's 79% B and 21% O. With the field that a long polar wave brings, the highest frequency in any direction is 1228 cm⁻¹, and that vibration's kinetic energy is 66% B and 33% O.", "For comparison, the crystal was relaxed again and calculated wholly in PBEsol, with a U of 7 eV on Cu, without dispersion forces. Its volume there is 0.9% larger. That gives a mean electronic permittivity of 3.83 and a static one of 6.55, with the lowest vibration at 106 cm⁻¹."]}, "run_times": {"this_calculation": ["Our DFT code, r²SCAN+rVV10 finite-difference Γ-point phonons with their ground state (42 atoms, 81 k-points, spin-polarised): 80 min on 16 vCPUs (AMD EPYC).", "Our DFT code, r²SCAN+rVV10 single point with Berry-phase polarisation, 65 runs (42 atoms, 7×7×7 k-mesh, spin-polarised): 5.3 to 75 min each on 16 vCPUs, summing to 23 h.", "Our DFT code, HSE06 single point (42 atoms, 24 k-points, spin-polarised): 2.1 min on 16 vCPUs (AMD EPYC).", "Our DFT code, HSE06 DFPT permittivity and Born charges with their ground state (42 atoms, 24 k-points, spin-polarised): 54 min on 32 vCPUs (Intel Xeon).", "Our DFT code, PBEsol+U single point, 2 runs (42 atoms, 24 k-points, spin-polarised): 24 to 25 s each on 4 vCPUs (Intel Xeon).", "Our DFT code, PBEsol+U single point (42 atoms, 160 k-points, spin-polarised): 44 s on 16 vCPUs (Intel Xeon).", "Our DFT code, PBEsol+U search for the lowest filling of the orbitals (42 atoms, 3×3×3 k-mesh, spin-polarised, light settings): 49 s on 4 vCPUs (Intel Xeon).", "Our DFT code, PBEsol+U relaxation (42 atoms, 24 k-points, spin-polarised, 5 steps): 32 s on 16 vCPUs (Intel Xeon).", "Our DFT code, PBEsol+U single point with band energies, 2 runs (42 atoms, 160 k-points, spin-polarised): 30 s (bands at 12 k-points) and 62 s (bands at 37 k-points) on 16 vCPUs (AMD EPYC).", "Our DFT code, PBEsol+U DFPT Γ-point phonons, permittivity and Born charges with their ground state (42 atoms, 45 k-points, 96-point k-mesh for the field's response in a reduced basis, spin-polarised): 52 min on 16 vCPUs (AMD EPYC).", "Together these used 435 vCPU-hours."]}}